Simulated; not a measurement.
{"material": "amorphous Ge₂₉Si₂₄Sb₁₆Te₃₁", "nominal_atomic_percent": {"Ge": 29.0, "Sb": 16.0, "Si": 24.0, "Te": 31.0}, "how_its_cells_were_made": "A learned potential (a NEP) cooled 6 melts of about 100 atoms (starting temperature 1200 K) at 0.7 K/ps, under 0.3 GPa, and another, PET-MAD, annealed them. VASP, in r²SCAN+rVV10 without spin, then relaxed each glass's atoms and volume at 0 K. The melts were cooled under a load, which was chosen to bring six trial glasses near their measured densities. So fast a quench leaves more disorder than a real glass has, and the composition may really crystallise or unmix.", "cell": "Number 2 of 6. One cell's values scatter about the glass's.", "atoms_in_the_cell": {"Ge": 29, "Sb": 16, "Si": 24, "Te": 31}, "structure": {"method": "A learned potential's quench, last relaxed in r²SCAN+rVV10 by our DFT code.", "cubic_cell_side_angstrom": 14.279, "positions_angstrom": {"Ge": [[0.78, 13.62, 8.54], [1.16, 5.88, 11.17], [14.0, 11.67, 3.06], [7.99, 10.62, 4.02], [12.95, 0.42, 9.26], [9.75, 11.32, 5.73], [3.22, 13.88, 0.84], [13.06, 6.24, 7.67], [1.17, 9.38, 11.4], [3.9, 11.82, 9.17], [4.24, 5.21, 12.84], [8.73, 9.33, 2.02], [7.93, 5.38, 1.74], [2.03, 10.06, 0.89], [12.04, 0.41, 3.5], [12.7, 2.36, 7.59], [0.97, 8.65, 4.18], [13.07, 8.78, 11.88], [1.08, 12.24, 6.46], [7.45, 9.98, 9.28], [10.02, 4.6, 9.08], [4.17, 4.05, 0.73], [3.98, 14.24, 6.24], [7.64, 7.64, 8.69], [10.6, 2.58, 6.17], [6.43, 5.99, 11.93], [10.03, 8.85, 6.18], [9.17, 12.66, 14.04], [10.7, 0.5, 13.73]], "Sb": [[0.7, 9.65, 8.64], [0.76, 1.72, 12.57], [6.44, 2.23, 4.41], [12.37, 10.5, 13.84], [1.68, 12.13, 10.66], [2.73, 1.18, 8.32], [14.05, 5.71, 5.24], [6.65, 7.74, 1.3], [1.06, 5.9, 0.94], [3.68, 11.47, 6.51], [1.21, 6.85, 8.55], [6.85, 13.55, 0.87], [4.76, 4.48, 7.92], [4.93, 14.19, 9.68], [13.2, 4.42, 11.47], [5.61, 4.9, 5.16]], "Si": [[9.8, 10.26, 0.02], [6.76, 8.17, 12.93], [11.41, 7.95, 8.05], [12.39, 4.33, 8.94], [6.81, 2.9, 8.18], [9.77, 6.93, 9.4], [9.14, 3.48, 10.98], [12.51, 9.41, 9.55], [9.93, 7.08, 11.71], [8.93, 9.08, 12.48], [5.09, 9.79, 12.59], [12.1, 6.61, 12.37], [5.29, 10.21, 10.28], [7.96, 7.68, 6.38], [9.1, 10.71, 10.8], [8.81, 3.81, 7.22], [2.41, 6.74, 13.14], [5.92, 6.27, 9.56], [8.69, 5.21, 12.42], [9.26, 5.56, 3.81], [2.88, 9.04, 13.11], [9.6, 4.66, 0.22], [8.04, 5.46, 5.77], [11.24, 11.34, 9.98]], "Te": [[3.78, 1.41, 4.01], [11.38, 12.27, 2.54], [9.83, 2.31, 1.23], [2.95, 3.88, 10.99], [12.35, 12.59, 11.88], [6.27, 8.65, 4.79], [13.17, 0.97, 0.34], [9.86, 0.4, 5.02], [6.88, 2.43, 10.68], [13.69, 10.28, 5.87], [11.68, 6.07, 0.55], [6.48, 0.64, 7.04], [6.57, 3.05, 1.12], [0.38, 3.04, 5.96], [3.35, 5.66, 2.62], [2.07, 2.29, 0.81], [0.47, 13.9, 4.47], [3.06, 10.11, 3.32], [5.42, 11.13, 0.49], [7.47, 11.62, 7.31], [10.82, 1.66, 11.36], [4.08, 8.01, 9.79], [0.88, 12.46, 0.57], [8.06, 12.86, 11.64], [3.1, 14.16, 12.28], [11.14, 13.05, 8.13], [6.58, 12.81, 3.56], [10.5, 7.87, 3.6], [2.41, 6.99, 5.75], [14.16, 8.5, 1.2], [11.37, 4.16, 4.16]]}}, "density": {"method": "The volume that VASP's r²SCAN+rVV10 gave after the learned potential's quench.", "known_error": "It was about 4% under the measured density in 32 chalcogenide glasses and films.", "g_per_cm3": 4.95}, "thermal_conductivity": {"method": "Calculated by the harmonic theory of Allen and Feldman, in r²SCAN+rVV10 without spin, by our plane-wave PAW DFT code. That relaxed the cell's atoms again at its volume, to 0.003 eV/Å, and found its force constants by perturbation theory, at 300 eV and Γ. They were interpolated to 4×4×4 wavevectors. The long-ranged forces of the Born charges are left out in this cell, where the filled and empty levels at that k-point, which may be a defect's, lie within 0.5 eV, and the levels there are smeared by 0.05 eV. A mode's diffusivity sums its couplings to the others by the heat flux, and we gave that sum's delta function a Gaussian's standard deviation of 0.43 meV, which is four spacings of the lower half of the modes. The modes have Bose–Einstein statistics, and the structure is frozen at every temperature. Anharmonicity, the long free paths of sound waves, any electrons' heat and a film's interfaces are left out.", "known_error": "It usually reads low, and it failed its check on changes. For about 35 chalcogenide glasses and films at room temperature, it gave a median of about 0.75 of the measured value, and 0.6 to 1.15 for eight in ten. Most bulk selenides read about 0.7, as did Ge₂Sb₂Te₅, the best-measured film, while one laboratory's films and two Te-rich glasses mostly read high. It followed the changes among bulk Ge–Ga–Se glasses, but among like tellurides it did worse than assuming none. Other temperatures are unchecked, and many such glasses soften or crystallise below 600 K.", "at_300_k_w_per_m_k": 0.161, "along_x_y_and_z_at_300_k_w_per_m_k": [0.149, 0.161, 0.171], "by_temperature_w_per_m_k": {"100 K": 0.144, "150 K": 0.153, "200 K": 0.157, "250 K": 0.159, "300 K": 0.161, "400 K": 0.162, "500 K": 0.162, "600 K": 0.163}}, "run_times": ["r²SCAN+rVV10 relaxation, perturbation theory and Allen–Feldman sums in our DFT code (100 atoms): 730 s on 16 vCPUs (AMD EPYC)."]}